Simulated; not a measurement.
{"formula": "HfPdGa2", "space_group": "Pnma", "property": "orbital make-up of the electronic states", "method": {"name": "r²SCAN, with Löwdin's projections of the states", "program": "our DFT code", "known_error": "In our tests on 61 crystals, our DFT code and VASP agreed within 0.05 eV on a centre and 1 point on a share nine times in ten, but another choice of orbitals often changes a share by 10 to 60% of itself, and typically moves a centre by 0.1 eV, or by 0.3 for an early metal's d and 0.7 for a metal's p."}, "notes": ["Our DFT code projects the states on free atoms' orbitals, made orthogonal by Löwdin's method, and our own script averages over energy, so counts and shares are approximate.", "A shell's centre is the mean energy of the middle 80% of its filled states, over all its element's atoms, and its marks are the means around their 10% and 90% points. Its count includes its share of the bonds, so a formally empty shell has one too.", "Energies are from the Fermi level, and states are counted down to −12 eV, or −17 for Hf 5d, Ga 4s and Ga 4p. A shell may have gaps between its marks, so its centre is a mean and needn't be a level. Weight in a distant band can pull a mark far out, and the centre too.", "Densities of states are of both spins, and are converged to about 5%, except beside narrow peaks and in dips. Those at the Fermi level are averaged over about 0.1 eV, so beside a steep edge they take in its tail.", "The rest of the states lies in shells that aren't named, such as most elements' outer s, or in no orbital, as between the atoms. Most metals' empty p shells aren't projected on, so their neighbours' counts and shares take in part of that weight.", "These states are calculated without spin–orbit coupling, which would split Hf 5d."], "structure": {"cell": {"a": 6.555, "b": 4.067, "c": 9.831}, "sites": [["Hf", "4c", 0.2469, 0.25, 0.1803], ["Pd", "4c", 0.4318, 0.25, 0.9052], ["Ga", "4c", 0.0528, 0.25, 0.8377], ["Ga", "4c", 0.2837, 0.25, 0.4693]], "relaxed_in": "r²SCAN", "starting_structure": "a calculated one from the Alexandria database"}, "values": {"filled_shells": {"Hf 5d": {"electrons_per_atom": 3.0, "centre_eV": -2.76, "lower_mark_eV": -7.0, "upper_mark_eV": -0.6}, "Pd 4d": {"electrons_per_atom": 9.2, "centre_eV": -4.06, "lower_mark_eV": -5.6, "upper_mark_eV": -2.4}, "Ga 4s": {"electrons_per_atom": 1.0, "centre_eV": -7.51, "lower_mark_eV": -10.5, "upper_mark_eV": -2.8}, "Ga 4p": {"electrons_per_atom": 2.3, "centre_eV": -3.9, "lower_mark_eV": -8.4, "upper_mark_eV": -1.1}}, "states_at_the_fermi_level_per_eV_per_atom": 0.15, "mean_states_per_eV_per_atom_in_ranges_from_the_fermi_level": {"−1.5 to 0 eV": 0.38, "−0.3 to 0 eV": 0.15, "0 to 0.3 eV": 0.21, "0 to 1.5 eV": 0.49}, "shares_at_the_fermi_level_percent": {"Hf 5d": 61, "Ga 4p": 20, "Pd 4d": 9, "Ga 4s": 4, "the rest": 6}, "states_at_the_fermi_level_per_eV_per_atom_of_its_element": {"Hf 5d": 0.37, "Pd 4d": 0.056, "Ga 4s": 0.011, "Ga 4p": 0.059}}, "ground_state": {"method": "r²SCAN", "program": "our DFT code", "energy_above_hull_meV_per_atom": 0, "magnetic_order": "none"}, "notes_on_the_results": {"notes": ["Within 1.5 eV of the Fermi level the density of states, per eV and atom and averaged over about 0.1 eV, is highest (0.89) at +0.80 eV. It stays above half of that from +0.53 to +1.38 eV. Within 1.5 eV of the Fermi level it is lowest (0.14) at −0.05 eV."]}, "run_times": {"this_property": ["Our DFT code, r²SCAN single point with density of states (16 atoms, 216 k-points, 1,120-point k-mesh for the density of states): 40 s on 16 vCPUs (AMD EPYC)."]}}